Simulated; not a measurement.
{"formula": "Li2SnSe3", "space_group": "Cc", "property": "point defect", "of": {"defect": "interstitial Li"}, "method": {"name": "r²SCAN+rVV10 supercell at one k-point, searched from several starting structures in PBEsol, corrected for its size, and set against HSE06's band edges", "program": "VASP 6.6.1, with our DFT code for the band edges and the permittivity, and pydefect 0.10.1 for the correction", "known_error": "This sort of defect wasn't checked systematically, but donors' levels deeper than 0.1 eV were 0.4 eV from measured ones on average, and anion vacancies' 0.6 eV; formation energies were 0.5 eV off for Schottky and Frenkel pairs, nearly all in halides, and a like calculation of neutral oxygen vacancies was 0.8 eV off."}, "notes": ["Charges from +1 to −1 were calculated, in a supercell of 48 atoms whose images lie 10.6 Å apart. There, at one mean-value k-point, away from Γ, VASP relaxed seven defect structures with PBEsol, and then, with r²SCAN+rVV10, the best at each charge that the defect held. A relaxation stops, often at its first step in the second functional, once it is predicted to gain under 4 meV more in the first or 8 meV in the second, and that gain is counted. One that runs out of steps may have up to 50 meV left. The size correction (after Kumagai and Oba) uses a static permittivity of 7.1 to 9.6 by axis.", "Only its likeliest places were calculated, so a lower one may have been missed. Only the nearest neighbours are listed, so longer bonds may be left out.", "The remaining notes are on the crystal's structure and ground state.", "The gap in r²SCAN+rVV10 is typically 20 to 30% too narrow, by our tests."], "caution": "Some of these results are doubtful; see the notes after them.", "structure": {"cell": {"a": 12.522, "b": 7.21, "c": 7.826, "beta": 120.98}, "sites": [["Li", "4a", 0, 0.0658, 0], ["Li", "4a", 0.1739, 0.4123, 0.5264], ["Sn", "4a", 0.3172, 0.0852, -0.0068], ["Se", "4a", 0.1235, 0.0972, 0.3746], ["Se", "4a", 0.2921, 0.4174, 0.897], ["Se", "4a", 0.4575, 0.0797, 0.3828]], "relaxed_in": "r²SCAN+rVV10", "starting_structure": "a measured one from the Crystallography Open Database"}, "values": {"stable_charges": null, "transition_levels": null, "formation_energy_with_fermi_level_at_valence_band_top_eV": null, "formation_energy_with_fermi_level_in_mid_gap_eV": null}, "ground_state": {"method": "r²SCAN+rVV10", "program": "our DFT code", "energy_above_hull_meV_per_atom": 0, "magnetic_order": "none"}, "notes_on_the_results": {"notes": ["The band edges are HSE06's, by our DFT code, 2.2 eV apart. Aligned by the mean electrostatic potential, HSE06's valence-band top lies 0.32 eV below r²SCAN+rVV10's, and its conduction-band bottom 0.21 eV above r²SCAN+rVV10's, whose gap is 1.68 eV with the supercell's settings. These values leave out spin–orbit coupling, which narrows the ground state's gap by 0.07 eV. Unless it is said below, a deep level stays put while those edges move, so its depth changes by that edge's shift.", "The defect's levels aren't settled, since at a charge of −1 the whole cell rearranged. Started from the same rearrangement, the perfect supercell gains nothing that matters in PBEsol, so the rearrangement is the defect's own, and reaches too far for this cell.", "The study goes on without counting those runs of the defect, so none of the numbers below is settled. As the Fermi level rises through the gap, the defect's charge goes from +1 to 0. (+1/0) lies 1.64 eV above the valence-band top and 0.57 eV below the conduction-band bottom: its electron traps itself on and around one Sn (one with 4 Se neighbours). That comes from the closed shell's own orbital, counted from the band edge, which avoids the self-interaction that spreads such a carrier. This level moves with that edge, so HSE06's shift is no part of its depth. In our tests an electron that spreads this far over its neighbours came out up to 1 eV deeper than in HSE06, where that charge often wasn't stable.", "At a charge of +1, it has 5 Se at 2.54 to 3.04 Å and 3 Li at 2.70 to 3.07 Å. At a charge of 0 the defect has the trapped electron. 29% of its orbital is on one Sn, with 51% in all on four Se nearby. The Sn's 4 bonds to Se, of 2.47 to 2.63 Å, lengthen by between 0.07 and 0.17 Å.", "Formation energy, not settled: 0.40 eV with the Fermi level in mid-gap (−0.70 eV at the valence-band top and 0.93 eV at the conduction-band bottom), under the conditions of growth that favour the defect most, with a chemical potential, counted from the element at 0 K, of −1.91 eV for Li, in equilibrium with solid Li₄SnSe₄ from the Materials Project and solid SnSe from the Materials Project. Under the conditions that favour it least, it costs 0.27 eV more. Where the energy is below zero, the defect would form until it had moved the Fermi level.", "At a charge of 0 the defect can capture a hole from the valence-band top, which frees 1.64 eV. Its luminescence isn't settled, since its levels aren't, so these numbers are only for information. The atoms then move, by 3.9 amu^½ Å in mass-weighted distance, and give 0.49 eV to phonons, so the emission peaks at 1.15 eV. Of that relaxation, 0.11 eV is the correction for the cell's size, mostly for the ions' polarisation beyond it. The motion and its forces are only those within the cell. By the forces that set off that motion, the phonons' mean energy is 24 meV, and so the Huang–Rhys factor is 20. That makes the band 0.26 eV wide at half its height in the cold, and 0.39 eV at 300 K. The two states' parabolas cross 0.68 eV up, which is the classical barrier to capture without light. Any error in HSE06's gap passes into these energies.", "At a charge of −1 at least one starting structure didn't settle, or rearranged the whole cell, and is left out.", "These further numbers aren't settled. A state at a charge of −1 isn't counted, since the whole cell rearranged. If it is counted, then by r²SCAN+rVV10's own states, at +1, 0 and −1, without the trapped one, (+1/−1) lies 0.25 eV below the conduction-band bottom."]}, "run_times": {"this_property": ["Our DFT code, r²SCAN single point, 2 runs (12 atoms): 12 s (36 k-points) and 18 s (5×5×5 k-mesh) on 4 vCPUs (AMD EPYC 9R45).", "Our DFT code, r²SCAN single point with band energies, 3 runs (12 atoms): from 23 s (36 k-points, bands at 5 k-points) to 43 s (36 k-points, bands at 75 k-points) on 4 vCPUs (Intel Xeon), summing to 99 s.", "Our DFT code, HSE06 single point (12 atoms, 36 k-points): 84 s on 16 vCPUs (Intel Xeon).", "Our DFT code, r²SCAN DFPT Γ-point phonons, permittivity and Born charges with their ground state (12 atoms, 48 k-points, further k-points of its own for the field's response): 95 s on 16 vCPUs (AMD EPYC).", "pydefect, finite-size charge corrections, 13 runs: 1 to 2 s each on 4 vCPUs (AMD EPYC), summing to 24 s.", "Its runs, timed or not, include those on the perfect crystal, and any on an element, but not those behind its hull of competing phases."]}}